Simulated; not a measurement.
{"formula": "Zr2MnAl3", "space_group": "P6_3/mmc", "property": "magnetocrystalline anisotropy and orbital moments", "method": {"name": "r²SCAN with spin–orbit coupling, in the projected form, by second variation, summed by tetrahedra, without the spins' canting", "program": "dft", "known_error": "On 20 ferromagnetic metals in our tests, given their measured structures and orders, it had the measured easy direction for 16 and the anisotropy constant within a factor of two for 10, but another order can reverse its sign. r²SCAN has no unique form for spins that can tilt. On 60 random magnets with small cells, in the DFT code but with smearing, older PAW data and coarser k-meshes, the spin–orbit part in its multicollinear form, which we trust less, differed from the projected form's by a median of 21%, and had the other sign for 6."}, "notes": ["The anisotropy is for 0 K, and includes the dipolar energy. We haven't tested the orbital moments against measurements.", "The remaining notes are on the crystal's structure and ground state.", "r²SCAN can give a metal moments that are too large, or that the real one lacks, and can choose the wrong order."], "caution": "The crystal's structure or ground state is in some doubt; see the notes after the results.", "structure": {"cell": {"a": 5.32, "c": 8.573}, "sites": [["Zr", "4f", "1/3", "2/3", 0.0606], ["Mn", "2a", 0, 0, 0], ["Al", "6h", 0.8313, 0.6626, 0.25]], "relaxed_in": "r²SCAN", "starting_structure": "a calculated one from the Open Quantum Materials Database"}, "values": {"anisotropy_constant_MJ_per_m3": 0.21, "anisotropy_energy_meV_per_magnetic_atom": 0.14, "easy_axis": "[120]", "hard_axis": "c", "direction_is_clear_of_the_k_point_error": true, "orbital_moments_μB": {"spins along [120]": {"Zr": -0.008, "Mn": 0.012}, "spins along a": {"Zr": -0.01, "Mn": 0.01}}}, "ground_state": {"method": "r²SCAN", "program": "dft", "energy_above_hull_meV_per_atom": 0, "magnetic_order": "antiferromagnetic"}, "notes_on_the_results": {"notes": ["In the calculated order, spins are opposed in all of the Mn–Mn pairs at 4.29 Å and in 2/3 at 5.32 Å. The real crystal's pattern can be another.", "Spin–orbit coupling is added to the collinear state by second variation. In r²SCAN the spin moments within atomic spheres are Zr ±0.20, Mn ±3.50 μB.", "The easiest direction is [120]. Spins along a cost 0.136 meV per magnetic atom more, and along c, the hardest, 0.239. The barrier between the first two is K = 0.207 MJ/m³, to within about 0.012 from the k-points and how they are summed. The order has less symmetry than the crystal, and this is for the domain whose spins are reversed by the shortest step along [110] and kept by that along a.", "In meV per magnetic atom, the energy along a less that along [120] is made of +0.129 from spin–orbit coupling in second variation with smearing, −0.003 from removing the smearing and +0.011 from the dipolar fields between the atoms (without a sample's shape). Half the change in each element's spin–orbit energy is Zr +0.074, Mn +0.053, Al +0.001. That splits what two elements cause together equally between them, and would add up to the first part if second order were exact.", "Orbital moments are means over a site's atoms, projected on orthogonalised (Löwdin) atomic orbitals, in second variation, and positive where parallel to the atom's spin.", "The dipolar part is summed over the spin density of the run without spin–orbit coupling. It leaves out each atom's field on itself, taking an atom to be all the points that lie nearest to it. With touching spheres as the atoms, it would be +0.013 meV per magnetic atom, in place of +0.011.", "In its projected form, r²SCAN sees the spin density only along the direction that is being tested, so a tilt of the spins away from that direction has no exchange field. Symmetry lets the spins cant when they lie along some of these directions. The projected form leaves out the energy of that canting, which can exceed the whole anisotropy, and reverse its sign.", "The finest k-mesh has 864 points. The directions' energies are summed on it by tetrahedra, which have no smearing but converge more slowly with the k-mesh. The density, the spin and orbital moments and the elements' shares have a Gaussian smearing of 0.1 eV. The PAW data and the cutoff, of 528 eV, are the defaults of the DFT code.", "The remaining notes are on the crystal's structure and ground state.", "A non-collinear magnetic order, of which none was calculated, is likely to be lower.", "In its magnetic order, a distortion shifts atoms by up to 0.03 Å, which is averaged out in the structure that is given."]}, "run_times": {"this_property": ["r²SCAN single point (24 atoms, 108 k-points, spin-polarised): 22 s on 8 vCPUs (Intel Xeon).", "NumPy and SciPy, dipolar sum over the spin density: 10 s on 8 vCPUs (Intel Xeon).", "r²SCAN single point with force-theorem magnetic anisotropy, continued from the converged state (24 atoms, 108 k-points, 864-point k-mesh for the non-self-consistent bands, spin-polarised): 6.3 min on 8 vCPUs (Intel Xeon).", "Together these used 55 vCPU-minutes."]}}